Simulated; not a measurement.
{"formula": "WCo3Ni4", "space_group": "I4/mmm", "property": "magnetocrystalline anisotropy and orbital moments", "method": {"name": "r²SCAN with spin–orbit coupling, in the projected form, by second variation, summed by tetrahedra", "program": "dft", "known_error": "On 20 ferromagnetic metals in our tests, given their measured structures and orders, it had the measured easy direction for 16 and the anisotropy constant within a factor of two for 10, but another order can reverse its sign. r²SCAN has no unique form for spins that can tilt. On 60 random magnets with small cells, in the DFT code but with smearing, older PAW data and coarser k-meshes, the spin–orbit part in its multicollinear form, which we trust less, differed from the projected form's by a median of 21%, and had the other sign for 6. In the projected form, second variation came within 10% of self-consistent runs for 56 of the 58 of those that had both."}, "notes": ["The anisotropy field is 2K/M, the magnetic hardness is √(K/μ₀M²), and the bound on the energy product is for a coercivity as large as that field.", "With so heavy an element, second variation can be a third off a self-consistent result.", "The anisotropy is for 0 K, and includes the dipolar energy. We haven't tested the orbital moments against measurements.", "An element's sites are numbered as they come in the structure.", "The remaining notes are on the crystal's structure and ground state.", "r²SCAN puts the magnetic metals Cr, Fe and Co too low in energy beside many of their compounds, so one that has been made can seem unstable, most of all where that element is among its competing phases.", "r²SCAN can give a metal moments that are too large, or that the real one lacks, and can choose the wrong order."], "values": {"anisotropy_constant_MJ_per_m3": 4.22, "anisotropy_energy_meV_per_magnetic_atom": 0.34, "easy_axis": "c", "direction_is_clear_of_the_k_point_error": true, "anisotropy_field_T": 12, "magnetic_hardness_parameter": 2.71, "bound_on_the_energy_product_kJ_per_m3": 144, "spin_magnetisation_T": 0.85, "orbital_moments_μB": {"spins along c": {"Co1": 0.036, "Co2": 0.099, "Ni": 0.036}, "spins along a": {"Co1": 0.043, "Co2": 0.074, "Ni": 0.03}}}, "structure": {"cell": {"a": 3.484, "c": 14.738}, "sites": [["W", "2a", 0, 0, 0], ["Co", "2b", 0, 0, 0.5], ["Co", "4e", 0, 0, 0.2524], ["Ni", "8g", 0, 0.5, 0.1262]], "relaxed_in": "r²SCAN", "starting_structure": "a calculated one from the Alexandria database"}, "ground_state": {"method": "r²SCAN", "program": "dft", "energy_above_hull_meV_per_atom": 90, "magnetic_order": "ferromagnetic"}, "notes_on_the_results": {"notes": ["Spin–orbit coupling is added to the collinear state by second variation. In r²SCAN the spin moments within atomic spheres are Co1 0.86, Co2 2.08, Ni 0.50 μB. The magnetic atoms are taken to be those of Co1, Co2 and Ni.", "The easy axis is c. Spins at right angles to it, along a, cost 0.337 meV per magnetic atom more, so K = 4.22 MJ/m³, to within about 0.21 from the k-points and how they are summed.", "In meV per magnetic atom, the energy along a less that along c is made of +0.314 from spin–orbit coupling in second variation with smearing, +0.034 from removing the smearing and −0.011 from the dipolar fields between the atoms (without a sample's shape). Half the change in each element's spin–orbit energy is W +0.171, Co +0.069, Ni +0.034. That splits what two elements cause together equally between them, and would add up to the first part if second order were exact.", "Orbital moments are means over a site's atoms, projected on orthogonalised (Löwdin) atomic orbitals, in second variation, and positive where parallel to the atom's spin.", "The dipolar part is summed over the spin density of the run without spin–orbit coupling. It leaves out each atom's field on itself, taking an atom to be all the points that lie nearest to it.", "In its projected form, r²SCAN sees the spin density only along the direction that is being tested, so a tilt of the spins away from that direction has no exchange field.", "The finest k-mesh has 4,096 points. The directions' energies are summed on it by tetrahedra, which have no smearing but converge more slowly with the k-mesh. The density, the spin and orbital moments and the elements' shares have a Gaussian smearing of 0.1 eV. The PAW data and the cutoff, of 561 eV, are the defaults of the DFT code."]}, "run_times": {"this_property": ["r²SCAN single point (8 atoms, 512 k-points, spin-polarised): 18 s on 4 vCPUs (Intel Xeon).", "NumPy and SciPy, dipolar sum over the spin density: 4 s on 4 vCPUs (Intel Xeon).", "r²SCAN single point with force-theorem magnetic anisotropy, continued from the converged state, 2 runs (8 atoms, 512 k-points, spin-polarised): 44 s and 2.8 min (4,096-point k-mesh for the non-self-consistent bands) on 4 vCPUs (Intel Xeon).", "Together these used 15 vCPU-minutes."]}}